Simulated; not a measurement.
{"formula": "Cs3HgBr5", "space_group": "Pnma", "property": "orbital make-up of the electronic states", "method": {"name": "r²SCAN+rVV10, with Löwdin's projections of the states", "program": "our DFT code", "known_error": "In our tests on 61 crystals, our DFT code and VASP agreed within 0.05 eV on a centre and 1 point on a share nine times in ten, but another choice of orbitals often changes a share by 10 to 60% of itself, and typically moves a centre by 0.1 eV, or by 0.3 for an early metal's d and 0.7 for a metal's p."}, "notes": ["Our DFT code projects the states on free atoms' orbitals, made orthogonal by Löwdin's method, and our own script averages over energy, so counts and shares are approximate.", "A shell's centre is the mean energy of the middle 80% of its filled states, over all its element's atoms, and its marks are the means around their 10% and 90% points. Its count includes its share of the bonds, so a formally empty shell has one too.", "Energies are from the valence-band top, and states are counted down to −17 eV. A shell may have gaps between its marks, so its centre is a mean and needn't be a level. Weight in a distant band can pull a mark far out, and the centre too.", "The shares of the highest filled and the lowest empty state are means over any states that are degenerate with them. Those within 0.3 eV can differ, since a flatter band nearby can outweigh that state.", "The empty d shell of Cs isn't projected on, so the other atoms' shares take in part of that weight.", "These states are calculated without spin–orbit coupling, which would split Br 4p, Cs 5p and Hg 5d.", "The remaining notes are on the crystal's structure and ground state.", "The gap of a halide in r²SCAN+rVV10 is typically 25 to 35% too narrow, by our tests.", "With spin–orbit coupling a gap in r²SCAN+rVV10 is usually too narrow, so it needn't be nearer the real one than the gap without."], "caution": "Some of these results are doubtful; see the notes after them.", "structure": {"cell": {"a": 9.189, "b": 11.205, "c": 13.847}, "sites": [["Cs", "4c", 0.0756, 0.25, 0.0511], ["Cs", "8d", 0.0786, 0.0162, 0.3308], ["Hg", "4c", 0.1996, 0.25, 0.6113], ["Br", "4c", 0.1226, 0.25, 0.7939], ["Br", "4c", 0.321, 0.25, 0.2619], ["Br", "4c", 0.4557, 0.25, 0.9944], ["Br", "8d", 0.188, 0.545, 0.0641]], "relaxed_in": "r²SCAN+rVV10", "starting_structure": "a measured one from the Crystallography Open Database"}, "values": {"filled_shells": {"Cs 5p": {"electrons_per_atom": 6.0, "centre_eV": -6.72, "lower_mark_eV": -6.9, "upper_mark_eV": -6.5}, "Hg 5d": {"electrons_per_atom": 10.0, "centre_eV": -5.67, "lower_mark_eV": -5.9, "upper_mark_eV": -4.3}, "Br 4p": {"electrons_per_atom": 5.7, "centre_eV": -1.04, "lower_mark_eV": -2.8, "upper_mark_eV": -0.3}}, "shares_within_0.3_eV_of_the_valence_band_top_percent": {"Br 4p": 96, "Hg 5d": 1, "the rest": 3}, "shares_within_0.3_eV_of_the_conduction_band_bottom_percent": {"Br 4p": 34, "the rest": 65}, "shares_of_the_highest_filled_state_percent": {"Br 4p": 96, "Hg 5d": 1, "the rest": 3}, "shares_of_the_lowest_empty_state_percent": {"Br 4p": 29, "the rest": 70}}, "ground_state": {"method": "r²SCAN+rVV10", "program": "our DFT code", "energy_above_hull_meV_per_atom": 0, "magnetic_order": "none"}, "notes_on_the_results": {"notes": ["The highest energy at which Cs 5p holds most of the states is −6.55 eV, and the next band begins 0.65 eV above that.", "The rest of the states lies in shells that aren't named, such as most elements' outer s, or in no orbital, as between the atoms. At the conduction-band bottom it is so large that the named shells are a poor description. Most metals' empty p shells aren't projected on, so their neighbours' counts and shares take in part of that weight.", "The remaining notes are on the crystal's structure and ground state.", "The ground state's band edges weren't searched for again with spin–orbit coupling, so its gap with that may be too wide."]}, "run_times": {"this_property": ["Our DFT code, r²SCAN+rVV10 single point with density of states (36 atoms, 3×3×3 k-mesh, 120-point k-mesh for the density of states): 2.2 min on 16 vCPUs (AMD EPYC)."]}}